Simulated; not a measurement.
{"formula": "La5Ta2O12", "space_group": "C2/m", "property": "orbital make-up of the electronic states", "method": {"name": "r²SCAN, with Löwdin's projections of the states", "program": "our DFT code", "known_error": "In our tests on 61 crystals, our DFT code and VASP agreed within 0.05 eV on a centre and 1 point on a share nine times in ten, but another choice of orbitals often changes a share by 10 to 60% of itself, and typically moves a centre by 0.1 eV, or by 0.3 for an early metal's d and 0.7 for a metal's p."}, "notes": ["Our DFT code projects the states on free atoms' orbitals, made orthogonal by Löwdin's method, and our own script averages over energy, so counts and shares are approximate.", "A shell's centre is the mean energy of the middle 80% of its filled states, over all its element's atoms, and its marks are the means around their 10% and 90% points. Its count includes its share of the bonds, so a formally empty shell has one too.", "What a shell has below the lowest energy that is counted, as in the 2s bands of N, O and F, is left out, so its count can be short.", "Energies are from the valence-band top, and states are counted down to −12 eV. A shell may have gaps between its marks, so its centre is a mean and needn't be a level. Weight in a distant band can pull a mark far out, and the centre too.", "The shares of the highest filled and the lowest empty state are means over any states that are degenerate with them. Those within 0.3 eV can differ, since a flatter band nearby can outweigh that state.", "The rest of the states lies in shells that aren't named, such as most elements' outer s, or in no orbital, as between the atoms. Most metals' empty p shells aren't projected on, so their neighbours' counts and shares take in part of that weight.", "The d shell of La is wide enough to take in part of the neighbours' states, so its weight in the filled states can be too high.", "The f shell of La is empty in the free atom, so its count is mixed in from other states, and its weight in the filled states depends much on the projection.", "r²SCAN puts the empty f levels of La too low, so their share of the lowest empty states can be too high.", "These states are calculated without spin–orbit coupling, which would split Ta 5d.", "The remaining notes are on the crystal's structure and ground state.", "r²SCAN can choose the wrong magnetic order, or give one to a crystal that really has none."], "caution": "The crystal's structure or ground state is in some doubt; see the notes after the results.", "values": {"filled_shells": {"La 5d": {"electrons_per_atom": 1.1, "centre_eV": -4.84, "lower_mark_eV": -6.6, "upper_mark_eV": -3.6}, "La 4f": {"electrons_per_atom": 0.2, "centre_eV": -3.93, "lower_mark_eV": -5.6, "upper_mark_eV": -3.2}, "Ta 5d": {"electrons_per_atom": 2.5, "centre_eV": -5.88, "lower_mark_eV": -7.3, "upper_mark_eV": -0.9}, "O 2p": {"electrons_per_atom": 4.8, "centre_eV": -4.66, "lower_mark_eV": -6.7, "upper_mark_eV": -3.4}}, "shares_within_0.3_eV_of_the_valence_band_top_percent": {"Ta 5d": 72, "O 2p": 19, "La 5d": 3, "La 4f": 2, "the rest": 4}, "shares_within_0.3_eV_of_the_conduction_band_bottom_percent": {"Ta 5d": 72, "O 2p": 16, "La 5d": 5, "La 4f": 4, "the rest": 3}, "shares_of_the_highest_filled_state_percent": {"Ta 5d": 71, "O 2p": 21, "La 5d": 3, "La 4f": 2, "the rest": 3}, "shares_of_the_lowest_empty_state_percent": {"Ta 5d": 71, "O 2p": 16, "La 5d": 6, "La 4f": 3, "the rest": 3}}, "structure": {"cell": {"a": 12.988, "b": 6.112, "c": 7.846, "beta": 107.43}, "sites": [["La", "2a", 0, 0, 0], ["La", "4i", 0.3072, 0, 0.1406], ["La", "4i", 0.3077, 0, 0.6685], ["Ta", "4h", 0, 0.2348, 0.5], ["O", "4i", 0.0014, 0, 0.6844], ["O", "4i", 0.499, 0, 0.6717], ["O", "8j", 0.156, 0.2494, 0.0788], ["O", "8j", 0.1576, 0.2606, 0.5777]], "relaxed_in": "r²SCAN", "starting_structure": "a calculated one from the Alexandria database"}, "ground_state": {"method": "r²SCAN", "program": "our DFT code", "energy_above_hull_meV_per_atom": 38, "magnetic_order": "antiferromagnetic"}, "notes_on_the_results": {"notes": ["The remaining notes are on the crystal's structure and ground state.", "Where a spin is spread over several atoms, as here, the gap in r²SCAN was typically about half of HSE06's in our tests."]}, "run_times": {"this_property": ["Our DFT code, r²SCAN single point with density of states (38 atoms, 60 k-points, 336-point k-mesh for the density of states, spin-polarised): 7.7 min on 16 vCPUs (Intel Xeon)."]}}